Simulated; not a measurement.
{"formula": "WP3O9", "space_group": "Cc", "property": "refractive index and optical absorption", "method": {"name": "r²SCAN+U by independent particles, moved to HSE06's gap, without excitons, local fields, phonons or spin–orbit coupling", "program": "dft", "known_error": "We have no test on magnets, and in our tests on 54 other crystals with direct gaps over 1.2 eV, it missed the refractive index measured below the gap by 3% on average."}, "notes": ["In a magnet one shift for all transitions is crude, and those within an ion's own shell, which colour many such crystals, are missing. If p, d or f levels of W form a band edge, spin–orbit coupling mixes them, which can brighten a weak or forbidden transition, though not one that parity forbids, and can shrink the spread between polarisations.", "Spin–orbit coupling, which is left out, may change the gap and this spectrum.", "The onsets share the error of HSE06's gap. In our one test on a magnet of a 4d or 5d metal HSE06's gap was about 2 eV wider than the measured one, and in 44 magnetic insulators of 3d metals it missed by 0.7 eV on average.", "The remaining notes are on the crystal's structure and ground state.", "The gap in r²SCAN+U may be too narrow, but a U on Mo or W can also open a gap in a crystal that is really a metal.", "The magnetic orders were compared without spin–orbit coupling, which is strong on W, and can change which is lowest.", "r²SCAN+U can choose the wrong magnetic order, or give one to a crystal that really has none."], "caution": "Some of these results are doubtful; see the notes after them.", "values": {"refractive_index_at_long_wavelengths": 1.67, "electronic_permittivity": 2.79, "refractive_index_at_589_nm": 1.69, "refractive_index_at_589_nm_by_polarisation": {"along b": 1.68, "at 58° from c": 1.69, "at 21° from a": 1.7}, "birefringence_at_long_wavelengths": 0.023, "birefringence_at_589_nm": 0.024, "abbe_number": 53, "onset_of_direct_absorption_at_1_per_μm_eV": 4.84, "onset_above_band_gap_eV": 1.27, "onset_of_direct_absorption_at_10_per_μm_eV": 7.24, "direct_absorption_at_589_nm_per_μm": 0, "efficiency_of_an_ideal_solar_cell_0.5_μm_thick_by_direct_absorption_percent": 0.0}, "structure": {"cell": {"a": 13.586, "b": 6.64, "c": 9.646, "beta": 127.06}, "sites": [["W", "4a", 0, 0.2383, 0], ["P", "4a", 0.1435, 0.1034, 0.8269], ["P", "4a", 0.2435, 0.4339, 0.7337], ["P", "4a", 0.3557, 0.0871, 0.6724], ["O", "4a", 0.0376, 0.1195, 0.8344], ["O", "4a", 0.1278, 0.0353, 0.1939], ["O", "4a", 0.1551, 0.4217, 0.0962], ["O", "4a", 0.1728, 0.3214, 0.795], ["O", "4a", 0.2678, 0.0561, 0.0116], ["O", "4a", 0.2663, 0.2692, 0.6355], ["O", "4a", 0.361, 0.4888, 0.3925], ["O", "4a", 0.3913, 0.0194, 0.3322], ["O", "4a", 0.457, 0.1587, 0.6669]], "relaxed_in": "r²SCAN+U (U = 3 eV on W)", "starting_structure": "a calculated one from the Alexandria database"}, "ground_state": {"method": "r²SCAN+U", "program": "dft", "energy_above_hull_meV_per_atom": 0, "magnetic_order": "ferromagnetic", "kind_of_order_is_decided_in_this_method": false}, "notes_on_the_results": {"notes": ["Every transition is moved down by 0.14 eV, which makes the least direct gap 3.61 eV, as in HSE06. The band gap in HSE06 is 3.57 eV, and without a phonon or the flip of a spin nothing is absorbed between the two.", "The transition across r²SCAN+U's least direct gap, at Γ, is forbidden or nearly so: its Kane energy 2|p|²/m is under 0.01 eV. No transition at that point up to 3.0 eV higher has a mean Kane energy of 1 eV.", "Direct absorption that is under 1 per μm, but can still matter in a thick piece, begins at the least direct gap of 3.61 eV.", "Some polarisation reaches 1 per μm at 4.78 eV, and at 4.96 eV all of them do, a spread of 0.18 eV. The first polarisation lies at 12° from c and the last at 62° from a, 77° apart.", "Up to 11 eV, the mean ε₂, smoothed, has a peak of 0.19 at 5.3 eV.", "HSE06 can hold up moments and open a false gap in a compound of a 4d or 5d metal that is really a metal, as many ruthenates and molybdates are.", "The remaining notes are on the crystal's structure and ground state.", "The magnetic order is undecided, since the lowest states are too close to rank with confidence.", "The gap depends on the order: in r²SCAN+U and on the same k-points, another state, with opposed spins and no net moment, has a gap that is 0.17 eV wider."]}, "run_times": {"this_property": ["HSE06 single point with band energies (26 atoms, 18 k-points, bands at 5 k-points, spin-polarised): 1.8 min on 16 vCPUs (AMD EPYC).", "PBEsol+U single point (26 atoms, 12 k-points, spin-polarised): 16 s on 4 vCPUs (AMD EPYC).", "HSE06 single point (26 atoms, 18 k-points, spin-polarised): 2.3 min on 16 vCPUs (AMD EPYC).", "r²SCAN+U single point with independent-particle optics, 2 runs (26 atoms, 120 k-points, spin-polarised): 89 s (1 k-point for the optics, 55 empty bands) and 11 min (86 empty bands) on 16 vCPUs (AMD EPYC).", "Together these used 4.3 vCPU-hours."]}}